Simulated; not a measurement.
{"formula": "MnSO4·H2O", "space_group": "C2/c", "property": "relaxed structure and formation energy", "method": {"name": "r²SCAN+U (U = 1.7 eV on Mn)", "program": "dft", "known_error": "On oxides and halides with a U in our tests, it missed measured formation enthalpies by 0.03 eV per atom and volumes by 1% on average. Its competing phases and elements may have used any of our builds. Put on one zero, their energies agreed within 0.13 meV per atom in nine of ten, but about one magnetic run in fifty ended in another state."}, "notes": ["The hull is built from a list of measured and predicted phases of these elements, in the same method. Most of those were relaxed by a learned potential and then loosely by DFT, which in a few left the potential's cell as it was.", "The energies of the metals with a U, and of O₂, F₂ and Cl₂, each have a shift that is fitted to measured formation enthalpies.", "The formation energy leaves out zero-point energy, which matters with so much hydrogen.", "A label such as O1 counts that element's sites, in the structure's order.", "The formation energy is relative to Mn's fitted energy, H₂ molecules, orthorhombic S₈ and O₂'s fitted energy.", "Our list of phases has no other structure of this formula, so none was compared.", "Its gap is called direct or indirect in the zone of the magnetic cell, which is twice as large as the crystal's primitive cell and folds its bands.", "In our tests on oxides of divalent Mn or Ni, the gap in r²SCAN with a U was mostly too narrow, by up to 1.8 eV.", "r²SCAN+U can choose the wrong magnetic order, or give one to a crystal that really has none."], "structure": {"cell": {"a": 6.924, "b": 7.915, "c": 7.806, "beta": 115.56}, "sites": [["Mn", "4c", 0.25, 0.25, 0], ["H", "8f", 0.09, 0.0341, 0.7111], ["S", "4e", 0, 0.4107, 0.25], ["O", "4e", 0, 0.8935, 0.25], ["O", "8f", 0.0186, 0.3047, 0.1032], ["O", "8f", 0.193, 0.4791, 0.8365]], "relaxed_in": "r²SCAN+U (U = 1.7 eV on Mn)", "before_relaxation": {"source": "a measured one from the Crystallography Open Database", "space_group": "C2/c", "cell": {"a": 7.116, "b": 7.667, "c": 7.762, "beta": 115.85}, "sites": [["Mn", "4c", 0.25, 0.25, 0], ["H", "8f", 0.068, 0.017, 0.721], ["S", "4e", 0, 0.3998, 0.25], ["O", "4e", 0, 0.8985, 0.25], ["O", "8f", 0.0253, 0.2898, 0.1074], ["O", "8f", 0.187, 0.4885, 0.8426]]}}, "values": {"formation_energy_eV_per_atom": -1.616, "energy_above_hull_meV_per_atom": 0, "band_gap_eV": 4.51, "gap_is_direct": false, "least_direct_gap_eV": 4.58, "density_g_per_cm3": 2.91, "volume_Å3_per_atom": 10.72, "magnetic_order": "antiferromagnetic", "kind_of_order_is_decided_in_this_method": true, "net_moment_μB_per_formula_unit": 0.0, "dimensions_of_bonding": 3, "is_polar": false, "nearest_neighbours_Å": {"H–O": 0.99, "S–O": 1.47, "Mn–O": 2.13}, "neighbours": {"Mn": "6 O (2 at 2.13, 2 at 2.15 and 2 at 2.28 Å) [MnO₆ octahedron, angles 86 to 94°]", "H": "1 O at 0.99 Å, facing 1 O at 1.75 Å (O–H···O 158°)", "S": "4 O (2 at 1.47 and 2 at 1.49 Å)", "O1": "2 H at 0.99 Å (109° apart) and 2 Mn at 2.28 Å (Mn–O–Mn 120°)", "O2": "1 S at 1.47 Å and 1 Mn at 2.13 Å (S–O–Mn 138°)", "O3": "1 S at 1.49 Å and 1 Mn at 2.15 Å (S–O–Mn 131°)"}, "shortest_distances_of_other_pairs_Å": {"Mn–Mn": 3.94}, "lowest_mixture_of_other_formulas": [{"formula": "MnSO4", "space_group": "Cmcm", "share_of_atoms": 0.5, "formation_energy_eV_per_atom": -1.848, "structure_is_from": "the Materials Project"}, {"formula": "MnSO4·4H2O", "space_group": "P2_1/c", "share_of_atoms": 0.5, "formation_energy_eV_per_atom": -1.351, "structure_is_from": "the Materials Project"}], "energy_above_that_mixture_meV_per_atom": -17}, "measured": ["Measured at an unlisted temperature: a = 7.116 Å, b = 7.667 Å, c = 7.762 Å and β = 115.85° (Neues Jahrbuch für Mineralogie, Monatshefte, page 296, 1991; COD 9009369). The relaxed volume is 1.3% larger. In the measured cell, the relaxed fractional coordinates put every atom but H within 0.13 Å of its measured place, and every H within 0.25 Å. A measured place of H is often rough, above all where it was found with X-rays, which hardly see H and put it too near the atom that it is bonded to.", "The measured enthalpy of formation is −1.585 eV per atom, at 298 K, taken here to be of the form with space group C2/c (quoted by Hemingway et al., USGS Open-File Report 02-161, 2002).", "The measured magnetic order is antiferromagnetic, by magnetisation measurements, on a powder (Allain et al., Journal of Applied Physics, 1968).", "A measured enthalpy of formation is usually for about 298 K, and from the elements in their standard states. It includes zero-point motion and the heat that the compound and its elements take up from 0 K, which a calculated formation energy leaves out.", "A real order can be non-collinear, or repeat over a longer distance than any of the few arrangements that are calculated.", "Measured: density 2.95 g/cm³ (monoclinic, 298 K).", "Measured: density 3 g/cm³ (szmikite).", "Measured: formation enthalpy -1375 kJ/mol for MnSO4(H2O)1 (szmikite, 298.15 K).", "Measured: formation enthalpy -329 kcal/mol for MnSO4(H2O), or -1.585 eV/atom (single crystal, 298 K, solution calorimetry).", "Measured: formation enthalpy -328.5 kcal/mol for MnSO4(H2O) (single crystal, 298 K, solution calorimetry).", "Measured: volume 10.59 Å³/atom (diffraction)."], "notes_on_the_results": {"notes": ["DFT reaches this structure both by itself and after a learned potential has taken the relaxation's first steps. No distortion of lower symmetry was looked for, except any that an order of spins or orbitals brings, so the crystal may be unstable against one.", "Through its 6 O, Mn shares corners with 2 Mn (Mn–O–Mn 120°) and 4 S. Through its 4 O, S shares corners with 4 Mn.", "The relaxed crystal is itself among the listed phases, and the Materials Project or the COD lists a sample in its space group.", "Occupations of the d shells' natural orbitals, out of 1 for each spin, with U = 1.7 eV on Mn: Mn, majority 1.00 × 3, 0.99 × 2 and minority 0.08, 0.07, 0.03, 0.02, 0.01."]}, "run_times": {"relaxation_and_ground_state": ["r²SCAN+U single point, 5 runs (18 atoms, spin-polarised): from 12 s (48 k-points, light settings) to 16 s (48 k-points) on 4 vCPUs (AMD EPYC), summing to 69 s.", "r²SCAN+U single point, 11 runs (spin-polarised): from 6 s (18 atoms, 48 k-points, light settings) to 18 s (36 atoms, 120 k-points) on 16 vCPUs (AMD EPYC), summing to 2.0 min.", "r²SCAN+U relaxation, 2 runs (18 atoms, spin-polarised): 10 s (32 k-points, 9 steps) and 13 s (48 k-points, 8 steps) on 16 vCPUs (AMD EPYC).", "r²SCAN+U single point with band energies, 3 runs (36 atoms, 120 k-points, spin-polarised): from 15 s (bands at 11 k-points) to 37 s (bands at 77 k-points) on 16 vCPUs (AMD EPYC), summing to 77 s.", "Together these used 63 vCPU-minutes."]}}